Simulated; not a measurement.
{"formula": "RhGe", "space_group": "Pnma", "property": "relaxed structure and ground state", "method": {"name": "r²SCANh", "program": "dft", "in_general": "The crystal is relaxed with density functional theory in a plane-wave PAW code, using r²SCANh, a hybrid of r²SCAN with a tenth of exact exchange, with spin. DFT starts from a learned potential's guess (PET-MAD or PET-OMat) where that lies near the starting structure, and from the starting structure too where the guess goes far. A few collinear magnetic orders are tried wherever a moment survives, and the relaxation keeps the starting symmetry unless such an order lowers it. All this is at 0 K, for perfectly ordered crystals, without zero-point energy, spin–orbit coupling, a Hubbard U or long-range dispersion forces. Here r²SCAN relaxes each crystal first and searches its magnetic orders. r²SCANh then relaxes it again on a coarser k-mesh, and its energy is corrected to the usual mesh by the change that r²SCAN shows between the two. That leaves an error of about 2 meV per atom in an insulator, and up to 20 in a metal. Where both functionals give a crystal no moments and a gap of over 0.15 eV, and r²SCAN shows that the coarser mesh displaces its structure, that is corrected in the same way."}, "notes": ["r²SCANh began from r²SCAN's result, and ran on a coarser k-mesh. Its energy is corrected to the usual mesh by the change that r²SCAN shows between the two, which in a metal leaves it uncertain by 5 to 20 meV per atom."], "structure": {"cell": {"a": 5.656, "b": 3.265, "c": 6.442}, "sites": [["Rh", "4c", 0.0036, 0.25, 0.2039], ["Ge", "4c", 0.192, 0.25, 0.5632]], "relaxed_in": "r²SCANh", "starting_structure": "a measured one from the Crystallography Open Database", "before_relaxation": {"space_group": "Pnma", "cell": {"a": 5.7, "b": 3.25, "c": 6.48}, "sites": [["Rh", "4c", 0.007, 0.25, 0.202], ["Ge", "4c", 0.191, 0.25, 0.564]]}}, "values": {"volume_Å3_per_atom": 14.87, "density_g_per_cm3": 9.8, "formation_energy_eV_per_atom": -0.652, "band_gap_eV": 0.0, "magnetic_order": "none"}, "measured": ["Measured at an unlisted temperature: a = 5.700 Å, b = 3.250 Å and c = 6.480 Å (Wyckoff, Crystal Structures, volume 1, 1963; COD 9008941). The relaxed volume is 0.9% smaller. In the measured cell, the relaxed fractional coordinates put every atom within 0.03 Å of its measured place."], "notes_on_the_results": {"notes": ["Relaxed RhGe: space group Pnma, 8 atoms in the primitive cell, 14.87 Å³ per atom, 9.80 g/cm³", "Neighbours: Rh has 6 Ge at 2.46 to 2.55 Å and 4 Rh (2 at 2.89 and 2 at 3.09 Å). Ge has 6 Rh at 2.46 to 2.55 Å and 2 Ge at 2.84 Å.", "Formation energy: −0.652 eV per atom, from fcc Rh (space group Fm-3m) and Ge (space group Fd-3m).", "Magnetism: no moments. No lower state with moments came from a search in r²SCAN, or from a start with high spins in r²SCANh.", "r²SCAN had relaxed the crystal to 15.11 Å³ per atom.", "Band gap (r²SCANh): none, so it is a metal."]}, "run_times": {"this_calculation": ["r²SCAN single point, 7 runs (8 atoms): from 7 s to 34 s (both of those: 756 k-points) on 4 vCPUs, summing to 95 s.", "r²SCAN relaxation (8 atoms, 320 k-points, 6 steps): 14 s on 4 vCPUs (Intel Xeon 6975P-C).", "r²SCANh single point, 3 runs (8 atoms, 108 k-points): from 51 s to 3.1 min (spin-polarised) on 16 vCPUs, summing to 5.8 min.", "r²SCANh relaxation (8 atoms, 108 k-points, 6 steps): 1.9 min on 16 vCPUs (AMD EPYC).", "Together these used 2.2 vCPU-hours."]}}